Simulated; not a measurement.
{"material": "amorphous SiO₂/largely crystalline HfO₂ with an oxide layer of 50% In and 50% Zr", "family": "dipole layers between amorphous silica and largely crystalline hafnia", "design": {"dopant": "Zr", "codopant": "In", "share": 50}, "added_cations_1e14_per_cm2": {"In": 3.63, "Zr": 3.63}, "method": "Learned potentials made this structure. NEP89 quenched the two films, and PET-MAD relaxed them, and then, with every mass set to 25 u, melted the middle of the stack at 5000 K, held it at 3200 K for 4.5 ps, cooled it to 1400 K in 9 ps and then to 100 K, and relaxed it. r²SCAN at 500 eV (PAW, Γ point, dipole correction) then relaxed it for up to 12 steps, towards 0.12 eV/Å. Atoms tagged 0 stayed where the potentials put them, and those tagged 2 moved as one body. The undoped stacks' and crystalline oxides' values were calculated beforehand in the DFT code, with the same PAW files. A threshold shift is the vacuum step of a blank, which is the same stack with a layer of HfO₂, less this stack's.", "check_against_measurements": "This method missed its check: for six elements, differences between mean shifts were 0.32 V off, where 0.25 was allowed and predicting no change gives 0.44. That supports a large change's direction, and not its size. The other quantities are unchecked. No measured shift was compared for In. No measured shift was compared for Zr.", "limits": "There is no silicon channel, gate metal or fixed charge, and the layer was put at the interface by hand. The potentials have no explicit long-range electrostatics. PET-MAD's energies favour large dipoles more than r²SCAN's do, so it probably exaggerates differences between layers. The slab's free faces can set its gap. The melt's height is fixed by an assumed volume for each oxide, which the added thickness mostly repeats.", "note": "This is one small glass. Its step scatters from glass to glass by 0.6 to 1.2 V, depending on the layer, so only the mean of many is a prediction. A state's shares are as the DFT code divides it among the atoms, and another division would give other shares.", "zero_of_the_shifts": "The blank only adds HfO₂ to HfO₂, which should shift nothing, yet its vacuum step lies 0.26 ± 0.05 V from that of the stack with no layer, for an unknown cause. So the zero of these shifts is unsure by about that much, and those from the blank were mostly more negative than the measured ones. This layer's mean shift is negative from the blank and positive from the stack with no layer, so the calculation doesn't show which way it moves a threshold.", "threshold_shift_of_all_cells_V": {"mean": -0.121, "standard_error": 0.066, "cells": 128, "mean_from_the_stack_with_no_layer": 0.144}, "r2SCAN": {"vacuum_step_hafnia_less_silica_eV": -2.249, "slab_gap_eV": 2.968, "highest_filled_state_shares": {"O": 0.96, "Si": 0.03, "Hf": 0.0, "In": 0.01, "Zr": 0.0}, "lowest_empty_state_shares": {"O": 0.52, "Si": 0.02, "Hf": 0.08, "In": 0.33, "Zr": 0.06}, "threshold_shift_V": 0.729, "largest_force_left_eV_per_angstrom": 0.118, "dopants": {"In": {"effective_coordination_number": 4.5, "oxygen_bond_angstrom": 2.113, "share_of_its_oxygens_on_Si": 0.33, "share_of_its_oxygens_on_Hf": 0.61}, "Zr": {"effective_coordination_number": 5.35, "oxygen_bond_angstrom": 2.086, "share_of_its_oxygens_on_Si": 0.26, "share_of_its_oxygens_on_Hf": 0.68}}, "Si_O_Si_bridges": 43, "oxygens_on_one_Si": 10, "O_O_bonds": 0}, "structure_from_the_learned_potentials": {"cell_angstrom": [10.5, 10.5, 29.0], "elements": "O Si O Si O O O Si O O Si Si O O Si Si O Si O Si O O O O O O Si O O Si Si O Si O O O O O O O O O Si O Si Si Si Si O O O O O O O O Si Si O O O O Si Si O O Si O O O O Si O O Hf O Hf O O O O O O O Hf Hf O Hf O O O O O O O O O O O Hf O Hf O O O Hf Hf O Hf O Hf O O O O Hf O O O O O Hf Hf Hf O Hf O Hf O O O O O Hf Hf O Hf Hf Hf O Hf O Hf O O O In O O In Zr O In O O O Zr O O O O O In O Zr Zr", "tags": "1001101011100111000101100011100111001000000110010111100010001011001111101211211111111112221221112222222121112221222121212221111122212112222111221111111111111111111111", "positions_angstrom": [[3.551, 0.386, 13.61], [8.084, 5.656, 6.501], [2.458, 1.23, 7.698], [4.095, 3.875, 15.408], [4.128, 6.202, 9.847], [4.621, 7.228, 5.406], [2.203, 3.052, 9.8], [8.967, 0.831, 7.086], [5.548, 6.247, 12.146], [6.13, 7.944, 10.365], [1.421, 2.279, 11.017], [7.81, 8.662, 6.703], [7.625, 8.585, 8.336], [8.933, 6.205, 10.869], [4.36, 5.495, 11.295], [6.612, 9.189, 9.454], [8.011, 5.58, 8.13], [2.859, 3.557, 5.668], [8.404, 7.239, 6.174], [9.119, 6.668, 12.405], [5.014, 1.647, 7.144], [10.36, 7.68, 12.94], [8.874, 1.463, 10.612], [6.356, 9.006, 6.071], [0.539, 3.223, 7.866], [4.599, 8.04, 7.87], [6.006, 2.831, 11.078], [9.209, 4.015, 9.654], [7.782, 7.596, 12.629], [5.016, 5.669, 5.82], [3.93, 6.607, 8.296], [7.192, 10.121, 10.634], [1.25, 7.388, 9.183], [3.077, 5.432, 12.258], [9.648, 1.973, 6.137], [4.716, 5.544, 7.398], [8.265, 2.453, 16.167], [10.43, 6.488, 8.854], [6.643, 5.344, 5.736], [5.637, 10.237, 8.66], [2.336, 6.854, 8.054], [2.965, 3.714, 7.28], [6.07, 1.26, 8.291], [7.522, 3.317, 11.564], [6.272, 7.658, 11.958], [10.417, 3.417, 6.347], [4.815, 8.59, 6.34], [8.576, 0.042, 11.322], [9.85, 0.458, 8.38], [9.723, 9.57, 10.7], [8.52, 0.04, 12.914], [1.111, 0.814, 10.362], [1.659, 7.274, 10.704], [3.967, 4.629, 5.074], [7.546, 1.38, 7.644], [0.984, 8.976, 8.946], [3.869, 1.836, 12.965], [3.644, 0.997, 6.556], [3.87, 9.921, 6.125], [9.304, 4.615, 6.117], [5.248, 1.773, 12.079], [1.226, 3.705, 5.365], [9.152, 5.608, 9.338], [9.031, 3.023, 10.912], [8.76, 9.914, 6.298], [3.258, 1.998, 5.309], [0.192, 10.227, 9.557], [5.537, 8.767, 12.865], [6.056, 2.213, 9.583], [9.318, 5.516, 13.534], [5.052, 3.055, 16.478], [2.073, 2.758, 8.232], [6.398, 5.201, 18.042], [3.159, 9.081, 22.105], [6.672, 6.404, 19.742], [8.37, 7.659, 20.23], [1.407, 7.967, 22.39], [1.464, 7.697, 20.271], [10.323, 2.418, 18.03], [1.321, 5.273, 19.426], [8.552, 5.213, 19.392], [7.895, 5.338, 16.049], [4.921, 2.447, 20.224], [4.818, 8.062, 16.255], [3.092, 1.178, 19.808], [4.893, 3.765, 18.59], [4.707, 5.425, 15.336], [10.158, 0.054, 23.493], [8.406, 4.151, 23.919], [4.905, 4.151, 23.926], [10.193, 7.774, 18.332], [8.409, 1.345, 23.868], [1.41, 9.405, 23.917], [4.886, 7.703, 20.043], [6.758, 7.878, 18.168], [3.572, 5.317, 17.951], [10.157, 9.081, 22.104], [8.406, 9.403, 23.919], [4.907, 6.594, 23.869], [3.159, 5.301, 23.495], [10.154, 1.304, 21.908], [3.159, 0.05, 23.496], [1.404, 6.595, 23.862], [3.059, 10.243, 18.212], [1.403, 1.347, 23.865], [10.146, 6.381, 19.82], [10.199, 1.284, 19.812], [10.152, 4.782, 16.996], [6.658, 0.052, 23.495], [3.16, 3.831, 22.104], [8.406, 2.716, 22.393], [5.727, 0.168, 15.212], [6.653, 3.832, 22.106], [3.159, 1.304, 21.913], [4.908, 9.402, 23.922], [1.407, 9.053, 18.711], [6.652, 6.555, 21.913], [10.381, 10.317, 18.07], [6.655, 9.083, 22.103], [1.35, 2.413, 20.307], [10.157, 6.553, 21.909], [8.406, 7.967, 22.393], [6.656, 5.3, 23.497], [3.168, 6.31, 19.707], [4.917, 5.181, 20.107], [9.74, 6.104, 15.421], [6.026, 0.158, 18.01], [4.769, 9.124, 18.504], [1.41, 4.153, 23.919], [3.158, 6.554, 21.911], [4.911, 1.345, 23.871], [8.309, 10.376, 19.624], [8.409, 6.592, 23.863], [8.524, 8.993, 18.228], [6.665, 1.155, 19.824], [10.158, 3.829, 22.104], [4.907, 7.964, 22.394], [1.409, 2.715, 22.392], [10.158, 5.301, 23.492], [1.137, 6.67, 15.745], [9.75, 1.052, 16.518], [8.812, 7.863, 15.655], [4.906, 2.714, 22.396], [6.656, 1.306, 21.911], [0.064, 3.039, 11.574], [4.139, 3.0, 14.073], [9.402, 9.242, 14.167], [6.742, 2.634, 18.354], [1.37, 10.422, 20.136], [6.301, 6.581, 16.329], [8.291, 4.074, 17.605], [2.51, 2.217, 12.186], [1.937, 7.063, 12.663], [0.102, 0.15, 15.078], [3.12, 2.668, 18.403], [3.033, 7.801, 14.304], [3.047, 6.576, 16.119], [8.454, 2.327, 20.305], [4.839, 10.398, 20.096], [2.941, 7.719, 18.106], [4.981, 4.05, 10.998], [8.172, 10.375, 16.716], [1.491, 3.889, 17.787], [2.565, 4.268, 15.876], [4.481, 9.336, 14.356], [6.491, 1.37, 16.461]]}, "structure_after_r2SCAN": {"cell_angstrom": [10.5, 10.5, 29.0], "elements": "O Si O Si O O O Si O O Si Si O O Si Si O Si O Si O O O O O O Si O O Si Si O Si O O O O O O O O O Si O Si Si Si Si O O O O O O O O Si Si O O O O Si Si O O Si O O O O Si O O Hf O Hf O O O O O O O Hf Hf O Hf O O O O O O O O O O O Hf O Hf O O O Hf Hf O Hf O Hf O O O O Hf O O O O O Hf Hf Hf O Hf O Hf O O O O O Hf Hf O Hf Hf Hf O Hf O Hf O O O In O O In Zr O In O O O Zr O O O O O In O Zr Zr", "tags": "1001101011100111000101100011100111001000000110010111100010001011001111101211211111111112221221112222222121112221222121212221111122212112222111221111111111111111111111", "positions_angstrom": [[3.421, 0.355, 13.494], [8.084, 5.656, 6.501], [2.458, 1.23, 7.698], [4.025, 3.821, 15.226], [4.108, 6.166, 9.841], [4.621, 7.228, 5.406], [2.157, 3.066, 9.801], [8.967, 0.831, 7.086], [5.517, 6.206, 12.118], [6.097, 7.892, 10.297], [1.357, 2.276, 10.99], [7.81, 8.662, 6.703], [7.625, 8.585, 8.336], [8.823, 6.299, 10.795], [4.309, 5.455, 11.288], [6.589, 9.166, 9.434], [8.011, 5.58, 8.13], [2.859, 3.557, 5.668], [8.404, 7.239, 6.174], [9.022, 6.686, 12.334], [5.014, 1.647, 7.144], [10.275, 7.665, 12.892], [8.786, 1.47, 10.533], [6.356, 9.006, 6.071], [0.539, 3.223, 7.866], [4.599, 8.04, 7.87], [5.963, 2.798, 11.06], [9.202, 4.055, 9.705], [7.691, 7.607, 12.625], [5.016, 5.669, 5.82], [3.93, 6.607, 8.296], [7.158, 10.058, 10.649], [1.246, 7.391, 9.159], [3.025, 5.403, 12.253], [9.648, 1.973, 6.137], [4.716, 5.544, 7.398], [8.225, 2.451, 15.9], [10.43, 6.488, 8.854], [6.643, 5.344, 5.736], [5.637, 10.237, 8.66], [2.336, 6.854, 8.054], [2.965, 3.714, 7.28], [6.07, 1.26, 8.291], [7.468, 3.293, 11.576], [6.201, 7.631, 11.89], [10.417, 3.417, 6.347], [4.815, 8.59, 6.34], [8.534, 0.061, 11.277], [9.85, 0.458, 8.38], [9.702, 9.591, 10.698], [8.473, 0.104, 12.873], [1.092, 0.807, 10.348], [1.666, 7.284, 10.678], [3.967, 4.629, 5.074], [7.546, 1.38, 7.644], [0.984, 8.976, 8.946], [3.812, 1.781, 12.842], [3.644, 0.997, 6.556], [3.87, 9.921, 6.125], [9.304, 4.615, 6.117], [5.195, 1.672, 11.974], [1.226, 3.705, 5.365], [9.136, 5.63, 9.323], [8.971, 3.012, 10.908], [8.76, 9.914, 6.298], [3.258, 1.998, 5.309], [0.182, 10.221, 9.546], [5.408, 8.745, 12.728], [6.055, 2.239, 9.555], [9.237, 5.486, 13.404], [5.0, 3.02, 16.285], [2.073, 2.758, 8.232], [6.321, 5.08, 17.811], [3.087, 8.906, 21.832], [6.624, 6.287, 19.496], [8.302, 7.476, 20.014], [1.335, 7.792, 22.118], [1.383, 7.572, 20.001], [10.246, 2.359, 17.788], [1.252, 5.156, 19.189], [8.477, 5.07, 19.16], [7.841, 5.344, 15.852], [4.857, 2.29, 19.963], [4.743, 8.017, 16.095], [3.028, 1.035, 19.532], [4.833, 3.64, 18.378], [4.619, 5.377, 15.142], [10.086, -0.121, 23.22], [8.334, 3.976, 23.647], [4.833, 3.976, 23.654], [10.107, 7.676, 18.072], [8.337, 1.17, 23.596], [1.337, 9.23, 23.644], [4.827, 7.573, 19.744], [6.747, 7.75, 17.889], [3.511, 5.197, 17.731], [10.085, 8.906, 21.831], [8.334, 9.228, 23.646], [4.835, 6.419, 23.597], [3.087, 5.126, 23.223], [10.082, 1.129, 21.636], [3.087, -0.125, 23.223], [1.332, 6.42, 23.589], [2.997, 10.111, 17.949], [1.331, 1.172, 23.593], [10.058, 6.27, 19.549], [10.116, 1.14, 19.526], [10.083, 4.752, 16.806], [6.585, -0.123, 23.223], [3.088, 3.656, 21.832], [8.334, 2.54, 22.121], [5.629, 0.148, 14.994], [6.581, 3.657, 21.833], [3.087, 1.129, 21.641], [4.836, 9.227, 23.65], [1.316, 8.94, 18.434], [6.58, 6.38, 21.641], [10.344, 10.238, 17.719], [6.583, 8.908, 21.831], [1.276, 2.263, 20.031], [10.085, 6.378, 21.636], [8.334, 7.792, 22.12], [6.584, 5.125, 23.225], [3.096, 6.19, 19.46], [4.841, 5.048, 19.887], [9.681, 6.101, 15.278], [6.006, 0.023, 17.704], [4.717, 9.008, 18.21], [1.338, 3.978, 23.646], [3.086, 6.379, 21.639], [4.839, 1.17, 23.599], [8.256, 10.239, 19.214], [8.336, 6.417, 23.59], [8.478, 8.904, 17.715], [6.62, 0.987, 19.535], [10.086, 3.654, 21.831], [4.835, 7.789, 22.122], [1.337, 2.54, 22.119], [10.086, 5.126, 23.22], [1.086, 6.583, 15.522], [9.755, 1.066, 16.211], [8.861, 7.932, 15.628], [4.834, 2.539, 22.123], [6.584, 1.131, 21.639], [-0.01, 2.98, 11.589], [4.154, 2.952, 13.909], [9.41, 9.271, 14.042], [6.697, 2.508, 18.108], [1.285, 10.284, 19.856], [6.182, 6.471, 16.126], [8.218, 3.996, 17.359], [2.439, 2.232, 12.154], [1.859, 7.031, 12.615], [0.197, 0.173, 14.83], [3.053, 2.544, 18.154], [2.94, 7.787, 14.213], [2.977, 6.509, 15.947], [8.39, 2.158, 20.042], [4.794, 10.269, 19.807], [2.838, 7.594, 17.849], [4.92, 4.001, 11.022], [8.161, 10.386, 16.3], [1.425, 3.787, 17.568], [2.485, 4.172, 15.668], [4.362, 9.314, 14.22], [6.463, 1.329, 16.199]]}, "run_times": ["melt and quench of 2 cells with the learned potential PET-MAD, 64 runs (166 atoms): 2,356 to 4,833 s each on 4 vCPUs (AMD EPYC, Intel Xeon).", "r²SCAN relaxation, 128 runs (166 atoms): 92 to 1,070 s each on 16 vCPUs (AMD EPYC, Intel Xeon).", "HSE06 single point, 4 runs (166 atoms): 469 to 972 s each on 16 vCPUs (AMD EPYC, Intel Xeon)."]}